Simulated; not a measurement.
{"formula": "C24H18N4", "space_group": "P-1", "property": "spin–orbit splittings at the band edges", "method": {"name": "r²SCAN with spin–orbit coupling", "program": "dft", "known_error": "In our tests on 11 semiconductors with no atom heavier than tellurium, r²SCAN's split-off energies were typically 5% under the measured ones (in Carrier and Wei, arXiv:cond-mat/0403409), while its gaps are usually too narrow, and its spin splittings have had only one test against measurement (Sakano et al., arXiv:1205.3005)."}, "notes": ["The bands, and so the gap, were made self-consistent with spin–orbit coupling, with no atom moved.", "The crystal has an inversion, which with time reversal keeps every level twofold, so no band's spins are split.", "Coordinates of k are in the reciprocal axes of the conventional cell.", "The remaining notes are on the crystal's structure and ground state.", "In a crystal of molecules, the gap in r²SCAN+rVV10 was typically 35 to 45% narrower than by G₀W₀ in our tests."], "structure": {"cell": {"a": 6.087, "b": 6.957, "c": 10.26, "alpha": 90.67, "beta": 91.97, "gamma": 94.43}, "sites": [["C", "2i", 0.0186, 0.2476, 0.4595], ["C", "2i", 0.0722, 0.4272, 0.2209], ["C", "2i", 0.1104, 0.7012, 0.762], ["C", "2i", 0.1394, 0.7911, 0.6417], ["C", "2i", 0.2028, 0.3727, 0.4407], ["C", "2i", 0.2297, 0.464, 0.3216], ["C", "2i", 0.284, 0.8745, 0.1041], ["C", "2i", 0.3052, 0.1694, 0.7968], ["C", "2i", 0.3355, 0.9224, 0.6217], ["C", "2i", 0.3573, 0.983, 0.2135], ["C", "2i", 0.397, 0.2763, 0.9031], ["C", "2i", 0.4307, 0.0376, 0.7359], ["H", "2i", 0.0071, 0.8225, 0.4481], ["H", "2i", 0.0934, 0.4985, 0.1282], ["H", "2i", 0.121, 0.891, 0.0606], ["H", "2i", 0.1396, 0.1918, 0.7609], ["H", "2i", 0.2328, 0.7274, 0.841], ["H", "2i", 0.2535, 0.0835, 0.2574], ["H", "2i", 0.3251, 0.4, 0.5194], ["H", "2i", 0.3064, 0.3852, 0.9497], ["H", "2i", 0.3721, 0.5642, 0.3075], ["N", "2i", 0.4014, 0.7454, 0.0464], ["N", "2i", 0.4108, 0.9334, 0.5054]], "relaxed_in": "r²SCAN+rVV10", "starting_structure": "a measured one from the Crystallography Open Database"}, "values": {"r²SCAN_gap_without_the_coupling_eV": 2.42, "r²SCAN_gap_with_the_coupling_eV": 2.42, "valence_top_at": "zone-boundary point k = (0.5, 0, 0)", "conduction_bottom_at": "zone-boundary point k = (−0.5, 0.5, 0.5)", "valence_spin_splitting_meV": 0, "valence_spin_splitting_coefficient_α_eV_Å": 0, "conduction_spin_splitting_meV": 0, "conduction_spin_splitting_coefficient_α_eV_Å": 0}, "ground_state": {"method": "r²SCAN+rVV10", "program": "dft", "energy_above_hull_meV_per_atom": 236, "magnetic_order": "none"}, "notes_on_the_results": {"notes": ["Without the coupling, neither edge is a threefold level that lies clear of the other bands, so no split-off energy is given.", "The remaining notes are on the crystal's structure and ground state.", "Its volume ends 7% smaller than in the measured structure from which it began. The calculation leaves out thermal and zero-point expansion."]}, "run_times": {"this_property": ["r²SCAN single point, 2 runs (46 atoms): 6 s (24 k-points) and 13 s (90 k-points) on 16 vCPUs (AMD EPYC).", "r²SCAN single point with band energies, 2 runs (46 atoms, 24 k-points): 14 s (bands at 87 k-points) and 17 s (bands at 39 k-points) on 16 vCPUs.", "r²SCAN+SOC single point with band energies (46 atoms, 24 k-points, with a search for the band edges over many further k-points): 14 s on 16 vCPUs (AMD EPYC).", "Together these used 17 vCPU-minutes."]}}